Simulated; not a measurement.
{"formula": "Gd2Si4CN6", "space_group": "P2_1/c", "property": "electronic permittivity and Born charges", "method": {"name": "HSE06 perturbation theory, with the ions held, on the structure from r²SCAN, in its magnetic order", "program": "dft", "known_error": "In our tests of HSE06 on 15 magnetic insulators, beside four in which it gave no value or didn't finish, the electronic permittivity was typically 6% from the measured one, and no crystal's mean error was much over 10%, except in two compounds of Eu, whose values were 20 and 51% too high."}, "notes": ["The indices and the reflectance, at normal incidence, hold well below the gap and above the vibrations, and the polarisability is by Clausius and Mossotti's relation. A single permittivity is a mean over directions, and the single index and the reflectance follow from the mean electronic permittivity. The principal indices are listed lowest first, and the birefringence is their spread.", "Tensors have x along a and y in the plane of a and b, and a Born tensor is that of the atom at its site's listed position, with a row for each direction of the field. An element's sites are numbered in the structure's order.", "The structure's stability wasn't tested in HSE06.", "The remaining notes are on the crystal's structure and ground state.", "The gap in r²SCAN is typically 20 to 30% too narrow, by our tests.", "r²SCAN can choose the wrong magnetic order, or give one to a crystal that really has none."], "caution": "Some of these results are doubtful; see the notes after them.", "values": {"electronic_permittivity": 5.19, "refractive_index": 2.28, "principal_refractive_indices": [2.253, 2.286, 2.295], "birefringence": 0.041, "reflectance_below_the_gap": 0.152, "electronic_polarisability_Å3_per_formula_unit": 21.4, "electronic_permittivity_tensor": [[5.25, 0, -0.02], [0, 5.08, 0], [-0.02, 0, 5.25]], "born_charges_e": [{"site": "Gd1", "mean": 3.97, "tensor": [[3.94, 0.32, -0.24], [0.35, 3.91, 0.19], [-0.17, 0.22, 4.06]]}, {"site": "Gd2", "mean": 3.91, "tensor": [[4.12, -0.33, 0.15], [-0.3, 3.58, -0.37], [0.18, -0.3, 4.01]]}, {"site": "Si1", "mean": 3.16, "tensor": [[3.22, -0.08, 0], [-0.23, 2.93, -0.07], [-0.01, -0.11, 3.33]]}, {"site": "Si2", "mean": 3.03, "tensor": [[3.15, -0.09, 0.06], [-0.09, 2.69, 0.13], [0.05, 0.03, 3.24]]}, {"site": "Si3", "mean": 3.08, "tensor": [[3.34, 0.09, 0.02], [0.13, 2.71, -0.23], [-0.07, -0.06, 3.2]]}, {"site": "Si4", "mean": 3.12, "tensor": [[3.0, 0.07, -0.08], [0.06, 3.55, -0.04], [-0.01, -0.03, 2.83]]}, {"site": "C", "mean": -2.52, "tensor": [[-2.46, 0.02, -0.03], [0.03, -2.64, -0.02], [-0.09, 0.05, -2.44]]}, {"site": "N1", "mean": -2.95, "tensor": [[-3.22, 0.12, -0.16], [-0.03, -2.39, -0.43], [-0.18, -0.27, -3.24]]}, {"site": "N2", "mean": -2.91, "tensor": [[-3.35, -0.1, 0.16], [0.04, -2.42, 0.28], [0.15, 0.24, -2.97]]}, {"site": "N3", "mean": -3.04, "tensor": [[-2.89, -0.01, -0.19], [-0.2, -3.39, 0.09], [-0.28, 0.12, -2.82]]}, {"site": "N4", "mean": -2.94, "tensor": [[-3.18, 0.14, 0.12], [-0.01, -3.11, 0.08], [0.18, 0.09, -2.52]]}, {"site": "N5", "mean": -2.97, "tensor": [[-2.68, -0.07, 0.09], [-0.09, -3.05, 0.03], [0.11, 0.05, -3.18]]}, {"site": "N6", "mean": -2.95, "tensor": [[-2.99, 0.49, 0.1], [0.52, -2.37, -0.33], [0.14, -0.25, -3.5]]}]}, "structure": {"cell": {"a": 5.953, "b": 9.961, "c": 11.951, "beta": 119.62}, "sites": [["Gd", "4e", 0.1612, 0.0882, 0.4212], ["Gd", "4e", 0.1665, 0.0615, 0.9032], ["Si", "4e", 0.1749, 0.2298, 0.6604], ["Si", "4e", 0.3038, 0.7096, 0.8243], ["Si", "4e", 0.3367, 0.7091, 0.5785], ["Si", "4e", 0.4908, 0.5196, 0.2471], ["C", "4e", 0.4767, 0.7076, 0.2441], ["N", "4e", 0.0019, 0.2064, 0.0043], ["N", "4e", 0.0134, 0.2355, 0.2449], ["N", "4e", 0.1971, 0.0565, 0.6395], ["N", "4e", 0.2742, 0.5387, 0.7862], ["N", "4e", 0.439, 0.542, 0.6036], ["N", "4e", 0.4649, 0.7257, 0.989]], "relaxed_in": "r²SCAN", "starting_structure": "a calculated one from the Materials Project"}, "ground_state": {"method": "r²SCAN", "program": "dft", "energy_above_hull_meV_per_atom": 0, "magnetic_order": "antiferromagnetic", "kind_of_order_is_decided_in_this_method": false}, "notes_on_the_results": {"notes": ["Those differ slightly, which adds to the error of any difference between the runs, and can by itself fail a check.", "The field's k-mesh was a little too coarse. So HSE06's response is corrected by half of the change that PBEsol shows from that mesh to a converged one, since HSE06's electronic permittivity changed by about that share in our tests. Uncorrected, the mean electronic permittivity is 5.05.", "The remaining notes are on the crystal's structure and ground state.", "The magnetic order is undecided, since the lowest states are too close to rank with confidence."]}, "run_times": {"this_property": ["HSE06 single point (52 atoms, 4 k-points, spin-polarised): 4.1 min on 16 vCPUs (Intel Xeon).", "HSE06 DFPT permittivity and Born charges with their ground state (52 atoms, 4 k-points, spin-polarised): 64 min on 32 vCPUs (Intel Xeon).", "PBEsol single point, 2 runs (52 atoms, spin-polarised): 20 s (16 k-points) and 57 s (60 k-points) on 16 vCPUs (Intel Xeon).", "PBEsol single point with band energies, 2 runs (52 atoms, 60 k-points, spin-polarised): 2.1 min (bands at 69 k-points) and 2.2 min (bands at 25 k-points) on 16 vCPUs (Intel Xeon).", "PBEsol DFPT permittivity and Born charges with their ground state (52 atoms, 4 k-points, spin-polarised): 5.7 min on 16 vCPUs (Intel Xeon).", "PBEsol DFPT permittivity and Born charges with their ground state (52 atoms, 24 k-points, further k-points of its own for the field's response, spin-polarised): 4.4 min on 16 vCPUs (Intel Xeon).", "Together these used 39 vCPU-hours."]}}